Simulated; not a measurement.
{"material": "amorphous Si₇₅C₁₈N₇ at 2.169 g/cm³", "family": "covalent amorphous films", "design": {"base": "Si", "second": "C", "second_percent": 18, "third": "N", "third_percent": 7, "fourth": null, "fourth_percent": 0, "packing": 88}, "nominal_atomic_percent": {"C": 18.0, "N": 7.0, "Si": 75.0}, "method": "One cell of this glass, which learned potentials quenched from the melt and DFT then relaxed. One cell's values scatter about the glass's. Springs hindered gas molecules from forming while it was hot, and where there is Si they also hinder any O from bonding to C or H. The density is an input. So fast a quench leaves far more dangling bonds than a real film has, and the composition may really crystallise or unmix. VASP then calculated the cells in r²SCAN+rVV10 at one k-point, without spin. A cell counts as relaxed if no force is over 0.15 eV/Å. A learned potential proposes how the ions follow a strain or a field, and directions in which it slides are pinned. That can leave one cell's modulus a fifth too high. The moduli are Voigt's averages, an upper bound. Neighbours are counted within 0.4 Å of the sum of their covalent radii but not across four-membered rings, and their means are over the atoms other than hydrogen. The mean bond length averages each kind of bond's median, and leaves out bonds to hydrogen. The formation energy is from the elements' crystals and molecules, whose runs had their own cutoff and k-meshes, with no correction. The electrons' responses are plain r²SCAN's. The spectrum is of independent electrons on a finer mesh, with the empty bands raised by HSE06's shift. The index is at 633 nm, from ε∞ in a finite field, with that spectrum's dispersion. A defect's absorption can pull a cell's index below √ε∞.", "check_against_measurements": {"summary": "Against measurements on deposited films, at their measured densities, this method's mean error, and its root-mean-square error in a change, were: Young's modulus 15% high and 31% (9 cases, and 4 with no value); index 31% high and 76% (10 cases, and 7 with no value); dielectric constant κ 4% low and 23% (13 cases, and 1 with no value). Over amorphous materials of all sorts, they were 1% high and 2% for 50 bond lengths, and 1% high and 13% for 53 coordination numbers. The index did no better than predicting no change. No formation energy or thermal conductivity was compared.", "properties": {"Young's modulus": {"bar": "missed, with an error in a change of 31%, against a bar of 22% and 143% for predicting no change", "least_change_taken_as_resolved": "37%"}, "dielectric constant κ": {"bar": "missed, with an error in a change of 23%, against a bar of 15% and 40% for predicting no change", "least_change_taken_as_resolved": "27%"}, "mean bond length": {"bar": "missed, with an error in a change of 2.7% among films, against a bar of 2% and 22% for predicting no change", "least_change_taken_as_resolved": "4%"}, "mean coordination number": {"bar": "missed, with an error in a change of 13% (15% among films), against a bar of 10% and 69% for predicting no change", "least_change_taken_as_resolved": "17%"}}, "failed": {"refractive index": "an error in a change of 76%, against a bar of 3.5% and 18% for predicting no change"}}, "atoms_in_the_cell": {"C": 18, "N": 6, "Si": 74}, "density_g_per_cm3": 2.169, "youngs_modulus_gpa": 110.008, "mean_coordination": 3.837, "mean_bond_length_angstrom": 2.17, "formation_energy_ev_per_atom": 0.197, "pressure_gpa": -5.747, "bulk_modulus_gpa": 56.756, "shear_modulus_gpa": 46.734, "hse06_gap_between_levels_at_gamma_ev": 0.183, "failures": ["It gave no response to a field. Its gap in r²SCAN is under 0.25 eV, which is too narrow for a finite field."], "structure_from_the_learned_potential": {"cubic_cell_side_angstrom": 12.211, "positions_angstrom": {"C": [[2.17, 11.789, 5.745], [4.223, 6.835, 11.157], [2.009, 5.917, 3.653], [8.658, 5.938, 6.141], [0.612, 12.095, 3.497], [11.127, 2.34, 10.096], [4.475, 6.703, 8.143], [1.589, 2.671, 4.704], [2.98, 4.19, 9.777], [2.734, 1.402, 8.02], [0.896, 3.969, 7.599], [5.252, 12.004, 6.66], [4.398, 4.016, 3.657], [11.432, 6.54, 7.182], [12.065, 1.412, 6.558], [10.904, 4.024, 5.405], [3.915, 3.973, 6.717], [1.501, 6.451, 9.348]], "N": [[4.143, 1.518, 5.104], [4.442, 6.553, 5.189], [4.638, 6.777, 2.507], [0.046, 10.036, 0.36], [10.246, 4.321, 8.356], [2.093, 6.452, 6.481]], "Si": [[10.264, 5.145, 6.808], [9.313, 6.78, 4.518], [10.264, 3.432, 11.348], [9.366, 0.728, 3.855], [8.274, 7.473, 7.356], [3.46, 3.161, 5.065], [5.052, 3.396, 0.436], [0.348, 0.837, 1.871], [4.253, 2.933, 10.49], [7.556, 4.39, 5.597], [4.223, 8.656, 7.869], [7.683, 1.319, 10.263], [2.826, 7.469, 0.13], [0.568, 8.087, 9.619], [6.276, 6.353, 2.107], [3.819, 5.814, 3.69], [10.952, 5.209, 3.932], [6.316, 6.927, 8.745], [10.214, 1.107, 6.88], [0.71, 8.497, 11.894], [10.194, 0.429, 1.589], [4.485, 8.332, 5.361], [0.95, 0.877, 5.096], [2.679, 8.975, 3.935], [6.355, 3.15, 9.325], [4.03, 0.66, 3.434], [3.572, 0.463, 6.527], [5.68, 5.71, 12.02], [2.178, 9.629, 8.725], [7.161, 5.22, 10.111], [5.932, 10.699, 7.713], [0.938, 5.898, 7.624], [3.681, 0.822, 9.629], [1.145, 4.924, 10.438], [5.526, 9.839, 1.355], [1.158, 10.833, 7.008], [2.706, 11.1, 10.638], [0.76, 5.187, 2.576], [11.51, 9.916, 5.798], [0.265, 3.183, 6.017], [9.851, 1.138, 9.231], [5.865, 1.247, 5.712], [7.764, 8.029, 3.008], [1.371, 2.904, 2.758], [1.487, 7.074, 4.927], [10.514, 7.3, 8.691], [0.77, 11.586, 12.035], [9.598, 5.212, 9.775], [0.89, 0.684, 8.052], [9.438, 2.762, 5.322], [10.705, 10.122, 1.383], [7.759, 9.73, 6.451], [4.925, 10.397, 11.376], [5.878, 11.903, 9.795], [5.841, 3.352, 6.966], [11.439, 7.552, 5.594], [11.592, 10.722, 3.623], [3.872, 8.274, 2.025], [11.942, 0.622, 10.16], [3.704, 2.879, 2.277], [2.32, 11.297, 3.949], [3.775, 5.881, 6.626], [7.062, 0.924, 3.537], [3.39, 6.074, 9.603], [0.861, 6.103, 0.363], [5.188, 8.29, 10.37], [11.803, 3.721, 9.016], [5.824, 11.232, 3.183], [6.48, 9.342, 4.52], [6.951, 2.613, 1.778], [2.656, 3.347, 8.053], [9.553, 11.288, 5.782], [6.353, 4.319, 3.419], [8.722, 1.961, 0.263]]}}, "structure_relaxed_by_dft": {"cubic_cell_side_angstrom": 12.211, "positions_angstrom": {"C": [[2.157, 11.78, 5.746], [4.224, 6.851, 11.161], [2.006, 5.909, 3.658], [8.639, 5.968, 6.132], [0.578, 12.112, 3.504], [11.131, 2.351, 10.102], [4.496, 6.691, 8.15], [1.588, 2.671, 4.717], [2.974, 4.188, 9.791], [2.724, 1.388, 8.024], [0.896, 3.975, 7.614], [5.25, 11.992, 6.65], [4.407, 3.993, 3.659], [11.438, 6.556, 7.187], [12.056, 1.423, 6.561], [10.915, 4.054, 5.411], [3.915, 3.962, 6.729], [1.51, 6.458, 9.355]], "N": [[4.14, 1.493, 5.079], [4.455, 6.543, 5.186], [4.627, 6.738, 2.498], [0.045, 10.05, 0.374], [10.226, 4.338, 8.363], [2.1, 6.451, 6.483]], "Si": [[10.256, 5.166, 6.818], [9.276, 6.79, 4.462], [10.348, 3.468, 11.436], [9.415, 0.735, 3.842], [8.263, 7.501, 7.354], [3.453, 3.15, 5.069], [5.044, 3.376, 0.445], [0.335, 0.868, 1.87], [4.249, 2.92, 10.496], [7.549, 4.399, 5.581], [4.219, 8.658, 7.843], [7.666, 1.299, 10.272], [2.823, 7.488, 0.14], [0.563, 8.09, 9.638], [6.273, 6.331, 2.114], [3.813, 5.785, 3.685], [10.975, 5.253, 3.947], [6.339, 6.901, 8.749], [10.198, 1.14, 6.898], [0.708, 8.514, 11.916], [10.183, 0.445, 1.555], [4.501, 8.326, 5.335], [0.951, 0.891, 5.108], [2.686, 8.979, 3.954], [6.353, 3.136, 9.331], [3.995, 0.618, 3.411], [3.563, 0.453, 6.522], [5.677, 5.695, 12.037], [2.168, 9.605, 8.704], [7.175, 5.203, 10.122], [5.94, 10.708, 7.714], [0.947, 5.901, 7.635], [3.701, 0.793, 9.624], [1.134, 4.932, 10.444], [5.682, 9.719, 1.358], [1.137, 10.824, 7.004], [2.736, 11.08, 10.649], [0.766, 5.182, 2.574], [11.494, 9.917, 5.78], [0.273, 3.2, 6.03], [9.839, 1.152, 9.238], [5.863, 1.225, 5.692], [7.7, 8.125, 2.872], [1.354, 2.903, 2.769], [1.512, 7.081, 4.926], [10.509, 7.339, 8.681], [0.791, 11.589, 12.042], [9.612, 5.222, 9.81], [0.874, 0.678, 8.047], [9.443, 2.773, 5.306], [10.677, 10.158, 1.36], [7.755, 9.744, 6.444], [4.954, 10.379, 11.404], [5.891, 11.869, 9.803], [5.843, 3.337, 6.961], [11.463, 7.549, 5.577], [11.455, 10.818, 3.607], [3.887, 8.262, 2.039], [11.938, 0.629, 10.146], [3.687, 2.861, 2.28], [2.274, 11.284, 3.944], [3.781, 5.871, 6.622], [7.096, 0.866, 3.534], [3.393, 6.068, 9.608], [0.906, 6.105, 0.377], [5.201, 8.293, 10.323], [11.788, 3.728, 9.022], [5.798, 11.216, 3.163], [6.468, 9.347, 4.518], [6.957, 2.588, 1.799], [2.649, 3.338, 8.06], [9.543, 11.295, 5.839], [6.363, 4.305, 3.423], [8.712, 1.991, 0.235]]}}, "run_times": ["melt and quenches on learned NEPs in LAMMPS, and an anneal on PET-MAD-S 1.6, 6 runs (98 to 102 atoms): 4,151 to 4,484 s each on 4 vCPUs (AMD EPYC).", "r²SCAN+rVV10 relaxation in VASP, 5 runs (98 to 102 atoms): 490 to 1,772 s each on 16 vCPUs (AMD EPYC).", "r²SCAN response to a field in VASP, with no result, 2 runs: 108 to 142 s each on 16 vCPUs (AMD EPYC).", "r²SCAN+rVV10 elastic constants in VASP, 5 runs (98 to 102 atoms): 1,219 to 2,018 s each on 16 vCPUs (AMD EPYC).", "HSE06 levels in VASP, 3 runs (98 to 102 atoms): 95 to 710 s each on 16 vCPUs (AMD EPYC).", "r²SCAN optical spectrum in VASP, 3 runs (98 to 102 atoms): 816 to 1,158 s each on 16 vCPUs (AMD EPYC).", "r²SCAN response to a field in VASP (102 atoms): 3,280 s on 16 vCPUs (AMD EPYC).", "r²SCAN+rVV10 force constants in VASP (102 atoms): 799 s on 16 vCPUs (AMD EPYC)."]}